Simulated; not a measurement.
{"formula": "LiAsSe2", "space_group": "Cc", "property": "electronic permittivity and Born charges", "method": {"name": "HSE06 perturbation theory, with the ions held, on the structure from r²SCAN", "program": "dft", "known_error": "In our tests of HSE06 on 19 crystals without moments, the electronic permittivity was typically 2% from the measured one, and at worst 35% too low."}, "notes": ["The indices and the reflectance, at normal incidence, hold well below the gap and above the vibrations, and the polarisability is by Clausius and Mossotti's relation. A single permittivity is a mean over directions, and the single index and the reflectance follow from the mean electronic permittivity. The principal indices are listed lowest first, and the birefringence is their spread.", "Tensors have x along a and y in the plane of a and b, and a Born tensor is that of the atom at its site's listed position, with a row for each direction of the field. An element's sites are numbered in the structure's order.", "The structure's stability wasn't tested in HSE06."], "caution": "Some of these results are doubtful; see the notes after them.", "structure": {"cell": {"a": 12.48, "b": 5.612, "c": 5.637, "beta": 112.72}, "sites": [["Li", "4a", 0, 0.2323, 0], ["As", "4a", 0.2155, 0.283, 0.6711], ["Se", "4a", 0.0136, 0.2634, 0.5193], ["Se", "4a", 0.2574, 0.2869, 0.2768]], "relaxed_in": "r²SCAN", "starting_structure": "a measured one from the Crystallography Open Database"}, "values": {"electronic_permittivity": 8.61, "refractive_index": 2.93, "principal_refractive_indices": [2.581, 3.023, 3.165], "birefringence": 0.583, "reflectance_below_the_gap": 0.242, "electronic_polarisability_Å3_per_formula_unit": 15.6, "electronic_permittivity_tensor": [[7.59, 0, -1.5], [0, 9.14, 0], [-1.5, 0, 9.09]], "born_charges_e": [{"site": "Li", "mean": 1.25, "tensor": [[1.21, 0.05, 0.01], [0.28, 1.26, 0.12], [0, 0.01, 1.26]]}, {"site": "As", "mean": 2.14, "tensor": [[2.2, 0.17, -0.66], [1.05, 2.06, 0.11], [-0.76, 0.76, 2.17]]}, {"site": "Se1", "mean": -1.47, "tensor": [[-2.06, -0.12, -0.27], [-0.61, -1.2, -0.15], [-0.03, 0.02, -1.15]]}, {"site": "Se2", "mean": -1.92, "tensor": [[-1.35, -0.02, 0.92], [0, -2.13, 0.63], [0.79, 0.96, -2.27]]}]}, "ground_state": {"method": "r²SCAN", "program": "dft", "energy_above_hull_meV_per_atom": 0, "magnetic_order": "none"}, "notes_on_the_results": {"notes": ["Those differ slightly, which adds to the error of any difference between the runs, and can by itself fail a check.", "The field's first k-mesh was too coarse, so HSE06's response is from a finer one.", "Where the gap without exact exchange is narrow or closed, as it is here, HSE06's electronic permittivity can be far off.", "The remaining notes are on the crystal's structure and ground state.", "Learned potentials relaxed some other structures of this formula and put them higher, and DFT didn't calculate them, so one may still be lower.", "At its size, the gap in r²SCAN is typically 20 to 40% too narrow, by our tests, and can be under half the real one."]}, "run_times": {"this_property": ["HSE06 single point (8 atoms, 48 k-points): 20 s on 16 vCPUs (AMD EPYC).", "HSE06 DFPT permittivity and Born charges with their ground state (8 atoms, 48 k-points): 14 min on 16 vCPUs (AMD EPYC).", "r²SCAN DFPT permittivity and Born charges with their ground state (8 atoms, 48 k-points): 45 s on 16 vCPUs (AMD EPYC).", "r²SCAN DFPT permittivity and Born charges with their ground state (8 atoms, 128 k-points, 432-point k-mesh for the density and further k-points of its own for the field's response): 2.6 min on 16 vCPUs (AMD EPYC).", "HSE06 DFPT permittivity and Born charges with their ground state (8 atoms, 180 k-points, further k-points of its own for the field's response): 13 min on 32 vCPUs (Intel Xeon).", "Together these used 12 vCPU-hours."]}}